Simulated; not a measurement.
{"formula": "Nb2FePt9", "space_group": "P4/mmm", "property": "electric field gradients and quadrupole couplings", "method": {"name": "r²SCAN", "program": "dft", "known_error": "These runs use the DFT code's usual PAW data, as the ground state did."}, "notes": ["The gradients are for atoms at rest. Vzz is the tensor's principal value of largest size. A coupling is the size of eQVzz/h, for the isotope's tabulated quadrupole moment Q (Stone, IAEA, INDC(NDS)-0833, 2021). A site's number counts its element's sites in the structure's order.", "Spin–orbit coupling is left out, which can move the gradients at and beside Pt. In our tests it moved some heavy elements' by next to nothing, and Bi's in Bi₂Se₃ by over half.", "The remaining notes are on the crystal's structure and ground state.", "r²SCAN puts the magnetic metals Cr, Fe and Co too low in energy beside many of their compounds, so one that has been made can seem unstable, most of all where that element is among its competing phases.", "r²SCAN can give a metal moments that are too large, or that the real one lacks, and can choose the wrong order."], "caution": "Some of these results are doubtful; see the notes after them.", "values": {"sites": {"Nb": {"Vzz_1e21_V_per_m2": -0.47, "asymmetry": 0.47, "isotope": "93Nb", "quadrupole_coupling_size_MHz": 3.6, "highest_NQR_line_MHz": 0.589}, "Fe": {"Vzz_1e21_V_per_m2": 12.2, "asymmetry": 0.06}, "Pt1": {"Vzz_1e21_V_per_m2": -8.29, "asymmetry": 0.21, "Vzz_axis": "along c"}, "Pt2": {"Vzz_1e21_V_per_m2": -7.43, "asymmetry": 0.1, "Vzz_axis": "at right angles to c"}, "Pt3": {"Vzz_1e21_V_per_m2": -6.65, "asymmetry": 0.04, "Vzz_axis": "along c"}, "Pt4": {"Vzz_1e21_V_per_m2": -8.74, "asymmetry": 0.01, "Vzz_axis": "at right angles to c"}}}, "structure": {"cell": {"a": 3.956, "c": 11.797}, "sites": [["Nb", "2g", 0, 0, 0.3252], ["Fe", "1a", 0, 0, 0], ["Pt", "1c", 0.5, 0.5, 0], ["Pt", "2e", 0, 0.5, 0.5], ["Pt", "2h", 0.5, 0.5, 0.3343], ["Pt", "4i", 0, 0.5, 0.1673]], "relaxed_in": "r²SCAN", "starting_structure": "a calculated one from the Alexandria database"}, "ground_state": {"method": "r²SCAN", "program": "dft", "energy_above_hull_meV_per_atom": 34, "magnetic_order": "antiferromagnetic"}, "notes_on_the_results": {"notes": ["By Löwdin's projections in the DFT code, Pt1's d orbitals hold 9.07 electrons, and dxy + dx²−y² − (dxz + dyz)/2 − dz² is +0.04, with z along the axis of Vzz; Pt2's d orbitals hold 8.95 electrons, and dxy + dx²−y² − (dxz + dyz)/2 − dz² is −0.03, with z along the axis of Vzz; Pt4's d orbitals hold 8.97 electrons, and dxy + dx²−y² − (dxz + dyz)/2 − dz² is −0.03, with z along the axis of Vzz. These counts move charge from anions to cations, so they compare only between sites with like neighbours, and to about 0.03 electron. A positive imbalance makes Vzz more positive, but uneven p orbitals, which aren't counted, often outweigh it.", "The gradient at Pt1, Pt2, Pt3 and Pt4 is what is left of large parts that cancel.", "At Nb and Fe, a coarser mesh of k-points may change the gradient by up to a quarter, or by 0.04 × 10²¹ V/m² where it is small.", "We haven't compared a gradient at Pt1, Pt2, Pt3 and Pt4 with measurement, so the known error doesn't cover it.", "The gradients are those of the magnetic state, whose order, uneven filling of the orbitals or slight distortion can give a site a gradient or an asymmetry that the structure's symmetry forbids. Where it makes a site's atoms differ, the largest is given. Vzz runs from −8.74 to −6.84 at Pt4. An NQR line leaves out the hyperfine field of that order, which would split it.", "The remaining notes are on the crystal's structure and ground state.", "In its magnetic order, a distortion strains the crystal by up to 0.4%, which is averaged out in the structure that is given."]}, "run_times": {"this_property": ["r²SCAN single point with electric field gradients (24 atoms, 528 k-points, spin-polarised): 6.4 min on 16 vCPUs (Intel Xeon).", "r²SCAN single point with electric field gradients on a coarser k-mesh as a check (24 atoms, 270 k-points, spin-polarised): 5.8 min on 16 vCPUs (Intel Xeon).", "r²SCAN single point (24 atoms, 400 k-points, spin-polarised): 80 s on 16 vCPUs (AMD EPYC).", "Together these used 3.6 vCPU-hours."]}}